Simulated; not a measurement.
{"formula": "CdSnSbAs", "space_group": "Cc", "property": "Bader charges", "method": {"name": "r²SCAN+rVV10, with Bader's analysis of the density", "program": "our DFT code", "known_error": "In our tests on over 100 crystals, our DFT code's and VASP's mean charges of an element differed by 0.01 e in the median, and by about 0.3 e at most, in perchlorates, where our DFT code's match a calculation with all the electrons."}, "notes": ["A Bader charge is not an oxidation state: in a salt it's usually smaller, and in an alloy it also counts how the atoms share the space.", "Our own script averages the atoms' charges, and gives any maximum of the density on a bond between two like atoms of a non-metal or metalloid to those atoms.", "Electrons between the atoms, as in an electride, count as an atom's unless the density has a maximum there.", "The values leave out spin–orbit coupling."], "caution": "The crystal's structure or ground state is in some doubt; see the notes after the results.", "values": {"mean_charges_e": {"Cd": 0.45, "Sn": 0.61, "Sb": -0.37, "As": -0.68}, "mean_basin_volumes_Å3": {"Cd": 24.9, "Sn": 27.9, "Sb": 39.2, "As": 32.2}}, "structure": {"cell": {"a": 8.956, "b": 8.956, "c": 7.596, "beta": 125.35}, "sites": [["Cd", "4a", 0, 0.1384, 0], ["Sn", "4a", 0.0236, 0.3848, 0.5], ["Sb", "4a", 0.1387, 0.1235, 0.7504], ["As", "4a", 0.1379, 0.3772, 0.2497]], "relaxed_in": "r²SCAN+rVV10", "starting_structure": "a calculated one from the Open Quantum Materials Database"}, "ground_state": {"method": "r²SCAN+rVV10", "program": "our DFT code", "energy_above_hull_meV_per_atom": 10, "magnetic_order": "none"}, "notes_on_the_results": {"notes": ["The remaining notes are on the crystal's structure and ground state.", "The ground state's bands, in r²SCAN+rVV10, touch or overlap only slightly, and that functional can close a real gap."]}, "run_times": {"this_property": ["Our DFT code, r²SCAN+rVV10 single point with Bader charges (8 atoms, 147 k-points): 29 s on 4 vCPUs (AMD EPYC)."]}}